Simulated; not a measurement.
{"formula": "Bi2O2Se", "space_group": "C2/c", "property": "point defect", "of": {"defect": "Bi on Se's site"}, "method": {"name": "r²SCAN+rVV10 supercell at one k-point, searched from several starting structures in PBEsol, corrected for its size, and set against HSE06's band edges", "program": "VASP 6.6.1, with our DFT code for the band edges and the permittivity, and pydefect 0.10.1 for the correction"}, "notes": ["Charges from +3 to −1 were calculated, in a supercell of 50 atoms whose images lie 9.7 Å apart. There, at one mean-value k-point, away from Γ, VASP relaxed 16 defect structures with PBEsol, and then, with r²SCAN+rVV10, the best at each charge that the defect held. A relaxation stops, often at its first step in the second functional, once it is predicted to gain under 4 meV more in the first or 8 meV in the second, and that gain is counted. One that runs out of steps may have up to 50 meV left. The size correction (after Kumagai and Oba) uses a static permittivity of 26 to 99 by axis.", "The remaining notes are on the crystal's structure and ground state.", "Without spin–orbit coupling, the gap in r²SCAN+rVV10 of a compound of Pb, Bi or Po can be far wider than the real one, as it is in PbTe and Bi₂Te₃.", "With spin–orbit coupling a gap in r²SCAN+rVV10 is usually too narrow, so it needn't be nearer the real one than the gap without."], "caution": "Some of these results are doubtful; see the notes after them.", "structure": {"cell": {"a": 9.985, "b": 6.789, "c": 6.963, "beta": 123.51}, "sites": [["Bi", "8f", 0.1355, 0.1845, 0.1679], ["O", "8f", 0.1146, 0.0965, 0.4808], ["Se", "4e", 0, 0.576, 0.25]], "relaxed_in": "r²SCAN+rVV10", "starting_structure": "a calculated one from the Alexandria database"}, "values": {"host_band_gap_eV": 1.61, "stable_charges": [3, 1, -1], "further_charges_may_be_stable": true, "transition_levels": [{"charges": "+3/+1", "above_valence_band_eV": 1.16, "below_conduction_band_eV": 0.45}, {"charges": "+1/-1", "above_valence_band_eV": 1.23, "below_conduction_band_eV": 0.38}], "formation_energy_with_fermi_level_at_valence_band_top_eV": {"+3": -2.21, "+1": 0.1, "0": 1.5, "-1": 2.56}, "formation_energy_with_fermi_level_in_mid_gap_eV": null, "growth_for_these_energies": {"favours_the_defect": "most", "chemical_potentials_from_elements_at_0_K_eV": {"Bi": 0.0, "Se": -0.74}, "in_equilibrium_with": ["the phases into which the crystal would decompose, in its place", "elemental Bi", "solid Bi₂O₃ from the Materials Project", "solid Bi₂OSe₂ from the Materials Project"]}, "opposite_growth": {"chemical_potentials_from_elements_at_0_K_eV": {"Bi": -0.95, "Se": -0.11}, "in_equilibrium_with": ["the phases into which the crystal would decompose, in its place", "solid Bi₂O₃ from the Materials Project", "solid Bi₂OSe₂ from the Materials Project", "solid Bi₂O₂(SeO₃) from the Materials Project"], "adds_to_formation_energy_eV": 1.58}, "capture_of_a_carrier": {"charge_before": -1, "captures": "hole", "zero_phonon_line_eV": 1.06, "relaxation_energy_eV": 0.37, "mean_phonon_energy_meV": 22, "huang_rhys_factor": 16.6, "classical_barrier_to_nonradiative_capture_eV": 0.32, "emission_peak_if_radiative_eV": 0.69, "emission_width_at_300_K_eV": 0.34}}, "ground_state": {"method": "r²SCAN+rVV10", "program": "our DFT code", "energy_above_hull_meV_per_atom": 127, "magnetic_order": "none"}, "repeats": [{"of": "the study of a defect", "report": ["Where the record gives no value, any figure that this repeat has for it isn't a value either.", "With r²SCAN+rVV10, our DFT code recomputed the charge states that are stable or nearly so, on VASP's structures, with its own PAW files and elemental energies. The conditions of growth, the permittivity and HSE06's shift of the band edges weren't recomputed. Our DFT code's orbitals weren't examined, so VASP's runs decide which states count, and which of them move with a band edge. VASP's values are in brackets. Counting from the valence-band top, it has (+3/+1) at 1.14 eV (1.16 eV); (+1/−1) at 1.24 eV (1.23 eV). The defect's formation energy in mid-gap is 0.21 eV (0.20 eV), and its emission peaks at 0.70 eV (0.69 eV). The band is 0.33 eV wide (0.34 eV) at 300 K, but that keeps the phonons' energy from VASP's forces. The light is that of the transition that was picked from VASP's levels, and its relaxation is 0.37 eV (0.37 eV).", "The repeat doesn't remove any doubt that the notes give."], "run_times": {"this_calculation": ["Our DFT code, r²SCAN+rVV10 single point, 6 runs (50 atoms, 1 k-point): from 23 s to 73 s (spin-polarised) on 4 vCPUs (Intel Xeon), summing to 5.1 min.", "pydefect, finite-size charge corrections, 4 runs: 2 to 3 s each on 4 vCPUs, summing to 10 s.", "Our DFT code, r²SCAN+rVV10 single point with band energies, 2 runs (10 atoms, 100 k-points): 14 s (bands at 4 k-points) and 17 s (bands at 26 k-points) on 4 vCPUs (Intel Xeon).", "Together these used 23 vCPU-minutes."]}}], "notes_on_the_results": {"notes": ["Aligned by the mean electrostatic potential, HSE06's valence-band top lies 0.26 eV below r²SCAN+rVV10's, and its conduction-band bottom 0.09 eV above r²SCAN+rVV10's, whose gap is 1.26 eV with the supercell's settings. These values leave out spin–orbit coupling, which narrows the ground state's gap by 0.18 eV. Unless it is said below, a deep level stays put while those edges move, so its depth changes by that edge's shift.", "The level (+3/+1) takes more than one electron at once (negative U), and there the charge +2 lies 0.44 eV higher by a hydrogen-like estimate. The level (+1/−1) takes more than one electron at once (negative U), and there the charge 0 lies 0.17 eV higher.", "At a charge of −1, it has 6 Bi at 3.07 to 3.45 Å, 6 O at 3.46 to 3.62 Å and 2 Se at 3.69 Å, where Se had 6 Bi at 2.93 to 3.44 Å, 6 O at 3.43 to 3.53 Å and 2 Se at 3.63 Å. At a charge of +1, it has 2 Se at 2.87 to 3.48 Å, 6 Bi at 3.12 to 3.53 Å and 6 O at 3.27 to 3.63 Å, where Se had 6 Bi at 2.93 to 3.44 Å, 6 O at 3.43 to 3.53 Å and 1 Se at 3.63 Å, and lies 0.4 Å off the site. At a charge of +3, it has 4 O at 2.17 to 3.57 Å, 1 Se at 2.80 Å and 3 Bi at 2.99 to 3.62 Å, where Se had 6 Bi at 2.93 to 3.44 Å and 6 O at 3.43 to 3.53 Å (of which 3 Bi are now 3.54 to 4.25 Å away and 3 O are now 3.88 to 4.57 Å away), and lies 1.2 Å off the site, and one Bi atom has moved 1.3 Å away from the defect's site.", "These energies put the crystal 56 meV per atom above its competing phases of other formulas, so it is taken as level with them, which narrows the chemical potentials' range or fixes them.", "At a charge of −1 the defect can capture a hole from the valence-band top, which frees 1.06 eV. The atoms then move, by 5.6 amu^½ Å in mass-weighted distance, and give 0.37 eV to phonons, so the emission peaks at 0.69 eV. Of that relaxation, 0.13 eV is the correction for the cell's size, mostly for the ions' polarisation beyond it. The motion and its forces are only those within the cell. By the forces that set off that motion, the phonons' mean energy is 22 meV, and so the Huang–Rhys factor is 17. That makes the band 0.21 eV wide at half its height in the cold, and 0.34 eV at 300 K. The two states' parabolas cross 0.32 eV up, which is the classical barrier to capture without light. Any error in HSE06's gap passes into these energies. This capture is at the level (0/−1), 1.06 eV above the valence-band top and 0.55 eV below the conduction-band bottom. That isn't among the levels above, since the state at a charge of 0 misses being stable by 0.17 eV where it comes nearest. In that state, with one unpaired electron and 41% of the atoms' spin on one Bi, it has 6 Bi at 3.14 to 3.49 Å, 6 O at 3.38 to 3.60 Å and 2 Se at 3.42 to 3.48 Å, where Se had 6 Bi at 2.93 to 3.44 Å, 6 O at 3.43 to 3.53 Å and 1 Se at 3.63 Å. Stiff modes rule the phonons' mean energy, so the Huang–Rhys factor is a lower bound. In our tests in GaN, this method's emission peaks were 0.15 to 0.9 eV too low.", "These numbers aren't settled, and are only for information. In mid-gap the formation energy came out at 0.20 eV.", "O₂ is taken as no richer than at 1000 K and 1 bar, and all else is at 0 K. With the Fermi level less than 0.74 eV above the valence-band top its energy is below zero, so it would form until it had pushed the Fermi level back. No growth is in equilibrium with so unstable a crystal. Its own atoms' chemical potentials are on average 0.06 eV higher than those that are used, and one element's may be many times that, which would shift the formation energies, but not the levels.", "No charge more positive than +3 was calculated, though it may reach one, so a level may be missing, and the formation energy too high. Only the nearest neighbours are listed, so longer bonds may be left out.", "The remaining notes are on the crystal's structure and ground state.", "The crystal lies 127 meV per atom above another structure of this formula, one from the Materials Project in space group I4/mmm."], "on_the_method": {"known_error": "This sort of defect wasn't checked systematically, but donors' levels deeper than 0.1 eV were 0.4 eV from measured ones on average, and anion vacancies' 0.6 eV; formation energies were 0.5 eV off for Schottky and Frenkel pairs, nearly all in halides, and a like calculation of neutral oxygen vacancies was 0.8 eV off."}}, "run_times": {"this_property": ["Our DFT code, r²SCAN single point, 2 runs (10 atoms): 6 s (48 k-points) and 16 s (6×6×6 k-mesh) on 4 vCPUs (AMD EPYC).", "Our DFT code, r²SCAN single point with band energies, 3 runs (10 atoms, 48 k-points): from 7 s (bands at 48 k-points) to 12 s (bands at 98 k-points) on 4 vCPUs (AMD EPYC), summing to 26 s.", "Our DFT code, HSE06 single point with band energies (10 atoms, 80 k-points, bands at 8 k-points): 2.4 min on 16 vCPUs (AMD EPYC).", "Our DFT code, r²SCAN single point with band energies (10 atoms, 100 k-points, bands at 4 k-points): 19 s on 4 vCPUs (AMD EPYC).", "Our DFT code, r²SCAN DFPT Γ-point phonons, permittivity and Born charges with their ground state (10 atoms, 80 k-points, further k-points of its own for the field's response): 72 s on 16 vCPUs (AMD EPYC).", "pydefect, finite-size charge corrections, 17 runs: 2 to 4 s each on 4 vCPUs, summing to 38 s.", "Its runs, timed or not, include those on the perfect crystal, and any on an element, but not those behind its hull of competing phases."]}}